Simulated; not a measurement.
{"formula": "Na3OCl", "space_group": "Pm-3m", "property": "elastic stiffness", "method": {"name": "r²SCAN, from the stresses under strains of about 1% with the atoms relaxed, at 0 K", "program": "dft", "known_error": "In our tests of r²SCAN on semiconductors and insulators without moments, the bulk modulus was typically 6% from the measured one (167 crystals), and the shear modulus 4%, mostly too high (57)."}, "notes": ["The constants are the independent ones, in Voigt's notation.", "The first three moduli are a polycrystal's, as Hill's means of Reuss's and Voigt's bounds, and they give the sound speeds and the Debye temperature. The hydrostatic bulk modulus is a single crystal's, in the limit of zero pressure. The minimum conductivity is Cahill's estimate of what vibrations alone would carry in the same solid fully disordered, at high temperature, and isn't the crystal's.", "An elastically stable crystal can still have unstable vibrations.", "The remaining notes are on the crystal's structure and ground state.", "The gap in r²SCAN is typically 20 to 30% too narrow, by our tests."], "structure": {"cell": {"a": 4.466}, "sites": [["Na", "3c", 0, 0.5, 0.5], ["O", "1b", 0.5, 0.5, 0.5], ["Cl", "1a", 0, 0, 0]], "relaxed_in": "r²SCAN", "starting_structure": "a measured one from the Crystallography Open Database"}, "values": {"bulk_modulus_GPa": 37.3, "shear_modulus_GPa": 25.7, "young_modulus_GPa": 62.7, "poisson_ratio": 0.22, "elastically_stable": true, "elastic_constants_GPa": {"C11": 82.0, "C12": 15.0, "C44": 21.5}, "density_g_per_cm3": 2.24, "hydrostatic_bulk_modulus_GPa": 37.3, "bulk_modulus_bounds_GPa": [37.3, 37.3], "shear_modulus_bounds_GPa": [25.0, 26.3], "universal_anisotropy_index": 0.25, "bulk_over_shear_modulus": 1.45, "young_moduli_along_x_y_z_GPa": [77.4, 77.4, 77.4], "linear_compressibilities_along_x_y_z_per_TPa": [8.93, 8.93, 8.93], "longitudinal_sound_speed_km_per_s": 5.65, "transverse_sound_speed_km_per_s": 3.38, "mean_sound_speed_km_per_s": 3.74, "debye_temperature_K": 427, "minimum_lattice_thermal_conductivity_W_per_m_K": 1.0}, "ground_state": {"method": "r²SCAN", "program": "dft", "energy_above_hull_meV_per_atom": 7, "magnetic_order": "none"}, "run_times": {"this_property": ["r²SCAN relaxation in a fixed cell for the elastic constants, 2 runs (5 atoms, 256 k-points, 1 step): 7 to 8 s each on 4 vCPUs (AMD EPYC)."]}}